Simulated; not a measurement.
{"formula": "Cs3Ga3V4O16", "space_group": "P-1", "property": "electric field gradients and quadrupole couplings", "method": {"name": "r²SCAN", "program": "dft", "known_error": "In our tests on 74 crystals, 83 quadrupole couplings of various elements lay typically 10% from the measured ones, and within 25% four times in five, though small ones can be far off."}, "notes": ["The gradients are for atoms at rest. Vzz is the tensor's principal value of largest size. A coupling is the size of eQVzz/h, for the isotope's tabulated quadrupole moment Q (Stone, IAEA, INDC(NDS)-0833, 2021). A site's number counts its element's sites in the structure's order.", "The remaining notes are on the crystal's structure and ground state.", "In a chromate or an alkali metal's vanadate, the gap in r²SCAN can be too wide, as four were by 15 to 23% in our tests."], "caution": "Some of these results are doubtful; see the notes after them.", "values": {"sites": {"Cs1": {"Vzz_1e21_V_per_m2": -11.3, "asymmetry": 0.78, "isotope": "133Cs", "quadrupole_coupling_size_MHz": 0.935, "highest_NQR_line_MHz": 0.187}, "Cs2": {"Vzz_1e21_V_per_m2": 5.83, "asymmetry": 0.87, "isotope": "133Cs", "quadrupole_coupling_size_MHz": 0.484, "highest_NQR_line_MHz": 0.095}, "Ga1": {"Vzz_1e21_V_per_m2": -15.1, "asymmetry": 0.07, "Vzz_axis": "towards a neighbouring O", "isotope": "69Ga", "quadrupole_coupling_size_MHz": 62.5, "highest_NQR_line_MHz": 31.3}, "Ga2": {"Vzz_1e21_V_per_m2": 5.77, "asymmetry": 0.27, "Vzz_axis": "towards a neighbouring O", "isotope": "69Ga", "quadrupole_coupling_size_MHz": 23.9, "highest_NQR_line_MHz": 12.1}, "V1": {"Vzz_1e21_V_per_m2": 1.73, "asymmetry": 0.99, "isotope": "51V", "quadrupole_coupling_size_MHz": 2.17, "highest_NQR_line_MHz": 0.416}, "V2": {"Vzz_1e21_V_per_m2": -1.83, "asymmetry": 0.92, "isotope": "51V", "quadrupole_coupling_size_MHz": 2.3, "highest_NQR_line_MHz": 0.448}, "O1": {"Vzz_1e21_V_per_m2": 4.51, "asymmetry": 0.86, "isotope": "17O", "quadrupole_coupling_size_MHz": 2.79, "highest_NQR_line_MHz": 0.755}, "O2": {"Vzz_1e21_V_per_m2": -4.76, "asymmetry": 0.38, "isotope": "17O", "quadrupole_coupling_size_MHz": 2.95, "highest_NQR_line_MHz": 0.86}, "O3": {"Vzz_1e21_V_per_m2": 4.76, "asymmetry": 0.91, "isotope": "17O", "quadrupole_coupling_size_MHz": 2.95, "highest_NQR_line_MHz": 0.792}, "O4": {"Vzz_1e21_V_per_m2": 3.1, "asymmetry": 0.78, "isotope": "17O", "quadrupole_coupling_size_MHz": 1.92, "highest_NQR_line_MHz": 0.526}, "O5": {"Vzz_1e21_V_per_m2": 3.2, "asymmetry": 0.63, "isotope": "17O", "quadrupole_coupling_size_MHz": 1.98, "highest_NQR_line_MHz": 0.558}, "O6": {"Vzz_1e21_V_per_m2": -1.49, "asymmetry": 0.59, "isotope": "17O", "quadrupole_coupling_size_MHz": 0.92, "highest_NQR_line_MHz": 0.261}, "O7": {"Vzz_1e21_V_per_m2": -1.83, "asymmetry": 0.72, "isotope": "17O", "quadrupole_coupling_size_MHz": 1.13, "highest_NQR_line_MHz": 0.313}, "O8": {"Vzz_1e21_V_per_m2": 3.88, "asymmetry": 0.13, "isotope": "17O", "quadrupole_coupling_size_MHz": 2.4, "highest_NQR_line_MHz": 0.719}}}, "structure": {"cell": {"a": 5.042, "b": 7.418, "c": 11.678, "alpha": 102.65, "beta": 90.08, "gamma": 95.8}, "sites": [["Cs", "1a", 0, 0, 0], ["Cs", "2i", 0.1289, 0.7376, 0.4834], ["Ga", "1e", 0.5, 0.5, 0], ["Ga", "2i", 0.0074, 0.5524, 0.1313], ["V", "2i", 0.4741, 0.14, 0.7695], ["V", "2i", 0.488, 0.6761, 0.7632], ["O", "2i", 0.1797, 0.5541, 0.7477], ["O", "2i", 0.1971, 0.6214, 0.9956], ["O", "2i", 0.2081, 0.7619, 0.2366], ["O", "2i", 0.3005, 0.2894, 0.8733], ["O", "2i", 0.3159, 0.3974, 0.1344], ["O", "2i", 0.3398, 0.1067, 0.639], ["O", "2i", 0.375, 0.3576, 0.3642], ["O", "2i", 0.4657, 0.9221, 0.8143]], "relaxed_in": "r²SCAN", "starting_structure": "a guess, made by putting other elements into another crystal's structure, and relaxing or resizing it with learned potentials"}, "ground_state": {"method": "r²SCAN", "program": "dft", "energy_above_hull_meV_per_atom": 0, "magnetic_order": "none"}, "notes_on_the_results": {"notes": ["By Löwdin's projections, Ga1's p orbital along the axis of Vzz holds 0.45 electrons, and the two across it 0.42 each on average; Ga2's p orbital along the axis of Vzz holds 0.41 electrons, and the two across it 0.44 each on average. These counts move charge from anions to cations, so they compare only between sites with like neighbours, and to about 0.03 electron. In our tests an imbalance of under 0.2 electron followed the gradient poorly.", "Where the asymmetry is near 1, Vzz's sign and axis say little."]}, "run_times": {"this_property": ["r²SCAN single point with electric field gradients (26 atoms, 120 k-points): 29 s on 16 vCPUs (Intel Xeon).", "r²SCAN single point (26 atoms, 120 k-points): 60 s on 16 vCPUs (Intel Xeon).", "Together these used 24 vCPU-minutes."]}}